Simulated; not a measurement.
{"formula": "Cs2TlFeO4", "space_group": "I-4", "property": "altermagnetism and spin splitting", "method": {"name": "r²SCAN+U (U = 2.5 eV on Fe)", "program": "dft", "known_error": "Its classing of a given order agreed with a second analysis for all 137 antiferromagnets in our tests, so it is as sure as the calculated order and structure."}, "notes": ["In the calculated order, spins are opposed in all of the Fe–Fe pairs at 6.05 Å and in none at 6.29 Å. The real crystal's pattern can be another.", "The values leave out spin–orbit coupling.", "The remaining notes are on the crystal's structure and ground state.", "In our tests on oxides, the gap in r²SCAN with a U missed measured ones by 0.5 eV on average, and was about as often too wide as too narrow.", "r²SCAN+U can choose the wrong magnetic order, or give one to a crystal that really has none."], "values": {"is_altermagnet": false, "largest_spin_moment_within_a_sphere_μB": 3.73}, "structure": {"cell": {"a": 6.295, "c": 8.206}, "sites": [["Cs", "2a", 0, 0, 0], ["Cs", "2c", 0, 0.5, 0.25], ["Tl", "2b", 0, 0, 0.5], ["Fe", "2d", 0, 0.5, 0.75], ["O", "8g", 0.117, 0.2736, 0.6299]], "relaxed_in": "r²SCAN+U (U = 2.5 eV on Fe)", "starting_structure": "a calculated one from the Alexandria database"}, "ground_state": {"method": "r²SCAN+U", "program": "dft", "energy_above_hull_meV_per_atom": 35, "magnetic_order": "antiferromagnetic"}, "notes_on_the_results": {"notes": ["It isn't an altermagnet, since a translation takes one spin's atoms to the other's, which makes the two spins' bands the same at every k-point. None of the orders that were searched is one."]}}